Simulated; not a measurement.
{"formula": "Ba3Tb2P4S16", "space_group": "Pbcn", "property": "relaxed structure and ground state", "method": {"name": "rVV10", "program": "VASP 6.6.1", "in_general": "The crystal is relaxed with density functional theory in VASP, a plane-wave PAW code, using rVV10, a nonlocal van der Waals functional, with spin. DFT starts from a learned potential's guess (PET-MAD or PET-OMat) where that lies near the starting structure, and from the starting structure too where the guess goes far. A few collinear magnetic orders are tried wherever a moment survives, and the relaxation keeps the starting symmetry unless such an order lowers it. All this is at 0 K, for perfectly ordered crystals, without zero-point energy, spin–orbit coupling or a Hubbard U. VASP gives the energies, forces and stresses, and our own optimiser moves the atoms and the cell, with the stress corrected for the finite cutoff.", "caveats": ["Holding 4f in the core can leave false steps in formation energy against La and Lu, which keep it in the valence. We haven't measured them in rVV10. A frozen 4f shell overstates the lanthanides' contraction. In our r²SCAN tests against measured cells, insulators' volumes were typically 2% too large with Pr or Nd and 1 to 2% too small with Dy to Tm, against 0.5% too large with Y, La or Lu.", "Our PAW files hold the 4f electrons of Tb in the core, as those of a trivalent ion, so its 4f moments and levels are left out unless a method treats that shell by name."]}, "notes": ["Tb is calculated as trivalent, with its 4f electrons held in the core, so their moment and levels are left out.", "Holding 4f in the core can leave false steps in formation energy against La and Lu, which keep it in the valence. We haven't measured them in rVV10. A frozen 4f shell overstates the lanthanides' contraction. In our r²SCAN tests against measured cells, insulators' volumes were typically 2% too large with Pr or Nd and 1 to 2% too small with Dy to Tm, against 0.5% too large with Y, La or Lu."], "values": {"volume_Å3_per_atom": 25.23, "density_g_per_cm3": 3.6, "formation_energy_eV_per_atom": -1.239, "band_gap_eV": 2.18, "least_direct_gap_eV": 2.19, "magnetic_order_without_4f_moments": "none"}, "structure": {"cell": {"a": 19.236, "b": 10.314, "c": 12.717}, "sites": [["Ba", "4c", 0, 0.1203, 0.25], ["Ba", "8d", 0.2279, 0.2151, 0.6139], ["Tb", "8d", 0.0743, 0.37, 0.888], ["P", "8d", 0.1037, 0.4943, 0.1405], ["P", "8d", 0.131, 0.0563, 0.9528], ["S", "8d", 0.016, 0.3859, 0.1], ["S", "8d", 0.0311, 0.1156, 0.9148], ["S", "8d", 0.0696, 0.3179, 0.6688], ["S", "8d", 0.1462, 0.0647, 0.1159], ["S", "8d", 0.1498, 0.1247, 0.3951], ["S", "8d", 0.1533, 0.4318, 0.2716], ["S", "8d", 0.1703, 0.4961, 0.5148], ["S", "8d", 0.1937, 0.2033, 0.8879]], "relaxed_in": "rVV10", "starting_structure": "a measured one from the Crystallography Open Database", "before_relaxation": {"space_group": "Pbcn", "cell": {"a": 19.113, "b": 10.261, "c": 12.616}, "sites": [["Ba", "4c", 0, 0.1196, 0.25], ["Ba", "8d", 0.2278, 0.2111, 0.6112], ["Tb", "8d", 0.0736, 0.3715, 0.887], ["P", "8d", 0.1027, 0.4954, 0.1397], ["P", "8d", 0.1312, 0.0609, 0.9514], ["S", "8d", 0.0163, 0.3868, 0.1001], ["S", "8d", 0.0316, 0.1175, 0.9142], ["S", "8d", 0.0695, 0.3189, 0.6675], ["S", "8d", 0.1469, 0.0689, 0.1127], ["S", "8d", 0.1503, 0.1181, 0.3945], ["S", "8d", 0.1528, 0.4327, 0.2698], ["S", "8d", 0.1684, 0.4938, 0.5139], ["S", "8d", 0.1929, 0.2058, 0.8854]]}}, "measured": ["The calculation began from the structure of COD 4000674 (Klawitter et al., Chemistry of Materials, 2005, doi:10.1021/cm051860n)."], "notes_on_the_results": {"notes": ["Relaxed Ba₃Tb₂P₄S₁₆: space group Pbcn, 100 atoms in the primitive cell, 25.23 Å³ per atom, 3.60 g/cm³", "Neighbours: Ba1 has 8 S at 3.27 to 3.42 Å. Ba2 has 9 S at 3.24 to 3.55 Å. Tb has 8 S at 2.77 to 3.06 Å. P1 and P2 have 4 S at 2.03 to 2.11 Å. S1 and S3 have 1 P at 2.08 to 2.09 Å, 2 Tb at 2.84 to 3.06 Å and 1 Ba at 3.30 to 3.35 Å. S2 and S6 have 1 P at 2.03 to 2.07 Å, 1 Tb at 2.77 to 2.95 Å and 1 Ba at 3.27 to 3.40 Å. S4 has 1 P at 2.10 Å and 3 Ba (1 at 3.29, 1 at 3.32 and 1 at 3.34 Å). S5 has 1 P at 2.04 Å and 2 Ba at 3.30 and 3.42 Å. S7 and S8 have 1 P at 2.05 to 2.11 Å, 1 Tb at 2.81 to 2.87 Å and 2 Ba at 3.24 to 3.55 Å. The shortest Ba–P distance is 3.85 Å.", "Formation energy: −1.239 eV per atom, from bcc Ba (space group Im-3m), hcp Tb (space group P6_3/mmc), black P (space group Cmce; measured enthalpies usually start from red P or else from white P, which lies higher) and orthorhombic S₈ (space group Fddd).", "Magnetism: no moments survive from a start with parallel spins. Tb's 4f moment is left out, since its 4f electrons are held in the core.", "Band gap (rVV10): 2.18 eV, indirect, from Γ to a point near k = (0.03, 0.26, 0.22). At their nearest, the two edges' k-points lie 0.19 Å⁻¹ apart. The least direct gap is 2.19 eV, at a point near k = (0, 0, 0.17). Here k is in the reciprocal axes of the conventional cell."]}, "run_times": {"this_calculation": ["The learned potential PET-OMat, first guess at the structure, which DFT may not use (100 atoms): 12 s on 4 vCPUs (Intel Xeon).", "VASP, rVV10 single point, 2 runs (100 atoms): 27 min (4 k-points, spin-polarised, light settings) and 40 min (12 k-points) on 32 vCPUs.", "The learned potential PET-OMat, finite-difference Hessian to precondition DFT's relaxation (100 atoms): 23 s on 4 vCPUs (AMD EPYC).", "VASP, rVV10 relaxation (100 atoms, 4 k-points, 5 steps): 1.9 h on 32 vCPUs (AMD EPYC).", "VASP, rVV10 single point with band energies (100 atoms, 4 k-points, bands at 65 k-points): 2.3 h on 32 vCPUs (Intel Xeon).", "Together these used 171 vCPU-hours."]}}